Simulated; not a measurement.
{"formula": "Cu2GeO3", "space_group": "Cc", "property": "a calculation that gave no result", "of": {"calculation": "a switching path"}, "method": {"name": "a switching path, for the crystal as relaxed in r²SCAN", "program": "The DFT code for the ground state"}, "notes": ["The remaining notes are on the crystal's structure and ground state.", "r²SCAN binds monovalent Cu in oxides too weakly against divalent Cu and the metal, by about 0.1 eV for each Cu atom in our test against measurement. So it makes Cu₂O unstable against CuO and Cu, though the real one is stable.", "r²SCAN puts Cu's and Ag's filled d levels too high, so such a compound's gap is typically 0.8 to 1.5 eV too narrow, and can close."], "caution": "The crystal's structure or ground state is in some doubt; see the notes after the results.", "structure": {"cell": {"a": 5.486, "b": 10.647, "c": 5.364, "beta": 107.81}, "sites": [["Cu", "4a", 0, 0.1282, 0], ["Cu", "4a", 0.1721, 0.197, 0.6086], ["Ge", "4a", 0.556, 0.0827, 0.4561], ["O", "4a", 0.1832, 0.4618, 0.2957], ["O", "4a", 0.2072, 0.2769, 0.9268], ["O", "4a", 0.2228, 0.0807, 0.3657]], "relaxed_in": "r²SCAN", "starting_structure": "a calculated one from the Open Quantum Materials Database"}, "ground_state": {"method": "r²SCAN", "program": "dft", "energy_above_hull_meV_per_atom": 182, "magnetic_order": "none"}, "notes_on_the_results": {"notes": ["The polarisation would be the change from a reference, a non-polar structure halfway to the reversed crystal, and each near one that DFT was given couldn't be relaxed, or changed too far as it relaxed. The search went on to far references, which take a large shear, or a shift of over 1.2 Å for some atom or 0.56 Å as a root mean square. Their paths' values are printed only for comparison, since a real crystal may well not switch by so long a route. A far one, in space group P-1, lies 60.7 meV per atom below the crystal. It gives no firm polarisation, since on the way to it the gap closes, or falls under 0.15 eV, in r²SCAN (whose gaps are usually too narrow). Followed across the little gap that is left, its path gives a polarisation of 62.9 μC/cm² along [1 0 0.52] and a barrier of at most 557 meV per atom from the crystal's side and 618 from that lower structure's, which are too unsure to be given as values. A far one, in space group C2/c, lies 2.8 meV per atom above the crystal. It gives no polarisation, since on the way to it the gap closes, or falls under 0.15 eV, in r²SCAN (whose gaps are usually too narrow). Of five far references that were found, DFT was given only the two that a learned potential, PET-OMat, chose after relaxing each itself. No value here is the potential's.", "The remaining notes are on the crystal's structure and ground state.", "The crystal's relaxation moved far from the starting structure.", "Another structure of this formula, one built by analogy in space group P2_12_12_1, lies 12 meV per atom below the crystal."]}, "run_times": {"this_calculation": ["r²SCAN relaxation, 7 runs (12 atoms): from 8 s (108 k-points, 2 steps) to 28 s (140 k-points, 13 steps) on 16 vCPUs (AMD EPYC), summing to 2.2 min.", "r²SCAN single point, 2 runs (12 atoms): 11 s (294 k-points) and 18 s (756 k-points) on 16 vCPUs (AMD EPYC).", "The learned potential PET-OMat, screening of polarisation-switching paths (12 atoms, 5 paths): 23 s on 4 vCPUs (Intel Xeon).", "r²SCAN single point with band energies, 3 runs (12 atoms): from 9 s (180 k-points, bands at 14 k-points) to 14 s (180 k-points, bands at 395 k-points) on 16 vCPUs (AMD EPYC), summing to 33 s.", "r²SCAN single point with band energies (12 atoms, 48 k-points, bands at 20 k-points): 12 s on 4 vCPUs (AMD EPYC).", "r²SCAN single point with Berry-phase polarisation, 18 runs (12 atoms, 7×7×7 k-mesh): 13 to 24 s each on 16 vCPUs (AMD EPYC), summing to 5.5 min.", "r²SCAN single point with Berry-phase polarisation, stopped by an error, 2 runs (12 atoms, 7×7×7 k-mesh): 30 s each on 16 vCPUs (AMD EPYC).", "Together these used 2.6 vCPU-hours."]}}